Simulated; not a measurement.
{"formula": "CH5B9Br5Cs", "space_group": "P4/nmm", "property": "effective masses", "method": {"name": "r²SCAN+rVV10 without spin–orbit coupling or phonons, as the bare bands' conductivity masses, averaged over each edge's carriers at 300 K", "program": "The DFT code and BoltzTraP2 26.3.1", "known_error": "In our tests against HSE06 with spin–orbit coupling, r²SCAN's mean masses were 8% off for the electrons of 12 semiconductors and 13% off for the holes of nine, which were mostly too light."}, "notes": ["A carrier's mass is the harmonic mean over directions.", "The distance to the next band is the least at one k-point, among the states within 0.1 eV of the edge.", "Spin–orbit coupling splits a degenerate valence top, and can make the holes' density-of-states mass lighter.", "The remaining notes are on the crystal's structure and ground state.", "The gap in r²SCAN+rVV10 is typically 20 to 30% too narrow, by our tests."], "values": {"electron_mass_mₑ": 0.88, "electron_masses_by_direction_mₑ": {"in the ab plane": 0.6, "along c": 14}, "electron_density_of_states_mass_mₑ": 1.3, "effective_density_of_conduction_states_at_300_K_per_cm3": 3.6e+19, "conduction_bottom_at": "Z", "distance_to_the_next_conduction_band_eV": 0.61, "hole_mass_mₑ": 1.7, "hole_masses_by_direction_mₑ": {"in the ab plane": 2.1, "along c": 1.2}, "hole_density_of_states_mass_mₑ": 3.5, "effective_density_of_valence_states_at_300_K_per_cm3": 1.6e+20, "valence_top_at": "M", "distance_to_the_next_valence_band_eV": 0.0}, "structure": {"origin_choice": 2, "cell": {"a": 8.376, "c": 10.393}, "sites": [["Cs", "2a", 0.75, 0.25, 0], ["B", "2c", 0.25, 0.25, 0.1943], ["B", "8i", 0.25, 0.0943, 0.4428], ["B", "8j", 0.1407, 0.1407, 0.2979], ["C", "2c", 0.25, 0.25, 0.5313], ["H", "2c", 0.25, 0.25, 0.6348], ["H", "8i", 0.25, 0.5356, 0.4875], ["Br", "2c", 0.25, 0.25, 0.0078], ["Br", "8j", 0.0134, 0.0134, 0.773]], "relaxed_in": "r²SCAN+rVV10", "starting_structure": "a measured one from the Crystallography Open Database"}, "ground_state": {"method": "r²SCAN+rVV10", "program": "dft", "energy_above_hull_meV_per_atom": 52, "magnetic_order": "none"}, "notes_on_the_results": {"notes": ["Two bands meet at the valence top."]}, "run_times": {"this_property": ["r²SCAN+rVV10 single point with band energies, 7 runs (42 atoms, 3×3×3 k-mesh): from 8 s (bands at 1 k-point) to 47 s (bands at 320 k-points) on 16 vCPUs (AMD EPYC), summing to 3.2 min.", "BoltzTraP2, band interpolation and Boltzmann transport (42 atoms, 7 bands, 324 irreducible k-points): 6 s on 4 vCPUs (AMD EPYC).", "Together these used 52 vCPU-minutes."]}}